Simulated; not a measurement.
{"formula": "C10H6AgNO2", "space_group": "P-1", "property": "effective masses", "method": {"name": "r²SCAN+rVV10 without spin–orbit coupling or phonons, as the bare bands' conductivity masses, averaged over each edge's carriers at 300 K", "program": "The DFT code and BoltzTraP2 26.3.1"}, "notes": ["A carrier's mass is the harmonic mean over directions.", "The distance to the next band is the least at one k-point, among the states within 0.1 eV of the edge.", "A density-of-states mass gives the effective density of states at 300 K, and can lie under the conductivity mass where a band isn't parabolic.", "Values are capped at 50 mₑ. A heavier mass is only rough, and the interpolation's noise can make it far too light.", "Coordinates of k are in the reciprocal axes of the conventional cell.", "The remaining notes are on the crystal's structure and ground state.", "r²SCAN+rVV10 puts Cu's and Ag's filled d levels too high, so such a compound's gap is typically 0.6 to 1.1 eV too narrow, and can close."], "caution": "Some of these results are doubtful; see the notes after them.", "values": {"electron_mass_mₑ": 4.0, "electron_masses_by_direction_mₑ": {"at 19° from [11−1]": 2.4, "at 17° from [1−11]": 5.1, "at 19° from [111]": 7.5}, "electron_density_of_states_mass_mₑ": 3.4, "effective_density_of_conduction_states_at_300_K_per_cm3": 1.6e+20, "conduction_bottom_at": "zone-boundary point k = (0.5, 0, −0.5)", "distance_to_the_next_conduction_band_eV": 0.01, "hole_mass_mₑ": 8.5, "hole_masses_by_direction_mₑ": {"along b": 2.9, "at 14° from a": "over 50", "at 13° from the normal to the ab plane": "over 50"}, "hole_density_of_states_mass_mₑ": 9.7, "effective_density_of_valence_states_at_300_K_per_cm3": 7.6e+20, "valence_top_at": "zone-boundary point k = (0.5, 0, −0.5)", "distance_to_the_next_valence_band_eV": 0.03}, "structure": {"cell": {"a": 7.982, "b": 8.407, "c": 12.176, "alpha": 88.34, "beta": 100, "gamma": 95.98}, "sites": [["Ag", "2i", 0.1138, 0.068, 0.0966], ["Ag", "2i", 0.2891, 0.8937, 0.9668], ["C", "2i", 0.0476, 0.5616, 0.2022], ["C", "2i", 0.0296, 0.4481, 0.7051], ["C", "2i", 0.066, 0.4181, 0.1503], ["C", "2i", 0.0519, 0.7381, 0.7182], ["C", "2i", 0.0813, 0.5996, 0.6625], ["C", "2i", 0.1091, 0.7175, 0.153], ["C", "2i", 0.0974, 0.8913, 0.6758], ["C", "2i", 0.1583, 0.6195, 0.5663], ["C", "2i", 0.1688, 0.9058, 0.5807], ["C", "2i", 0.1998, 0.7695, 0.5254], ["C", "2i", 0.3263, 0.2399, 0.9132], ["C", "2i", 0.3557, 0.5394, 0.9071], ["C", "2i", 0.342, 0.2786, 0.4018], ["C", "2i", 0.3875, 0.3945, 0.862], ["C", "2i", 0.3682, 0.1414, 0.3458], ["C", "2i", 0.3935, 0.4282, 0.3643], ["C", "2i", 0.4727, 0.4027, 0.7731], ["C", "2i", 0.4502, 0.1544, 0.2549], ["C", "2i", 0.4921, 0.6933, 0.7836], ["C", "2i", 0.4756, 0.4462, 0.2702], ["O", "2i", 0.0949, 0.8439, 0.202], ["O", "2i", 0.1713, 0.7071, 0.0655], ["O", "2i", 0.224, 0.2491, 0.9798], ["O", "2i", 0.3824, 0.1142, 0.8859], ["N", "2i", 0.0193, 0.2747, 0.1875], ["N", "2i", 0.4061, 0.6826, 0.8716], ["H", "2i", 0.0493, 0.3399, 0.6647], ["H", "2i", 0.1215, 0.4225, 0.0752], ["H", "2i", 0.0732, -0.0047, 0.7192], ["H", "2i", 0.1811, 0.5135, 0.5247], ["H", "2i", 0.2022, 0.0236, 0.5476], ["H", "2i", 0.2556, 0.7835, 0.4502], ["H", "2i", 0.2864, 0.5351, 0.9763], ["H", "2i", 0.2779, 0.2659, 0.4737], ["H", "2i", 0.3217, 0.0241, 0.3736], ["H", "2i", 0.3726, 0.535, 0.4059], ["H", "2i", 0.4997, 0.2938, 0.7366], ["H", "2i", 0.476, 0.0495, 0.213]], "relaxed_in": "r²SCAN+rVV10", "starting_structure": "a measured one from the Crystallography Open Database"}, "ground_state": {"method": "r²SCAN+rVV10", "program": "dft", "energy_above_hull_meV_per_atom": 229, "magnetic_order": "none"}, "notes_on_the_results": {"notes": ["Holes, whose edge lies at the zone-boundary point k = (0.5, 0, −0.5): 2.87 mₑ along b, 230 at 14° from a and 1100 at 13° from the normal to the ab plane, with a harmonic mean of 8.48. Their density-of-states mass, with all bands and valleys, is 9.73 mₑ. At the edge's own wavevector, the next band lies 0.04 eV lower. Among the states within 0.1 eV of the edge, that vertical distance falls to about 0.03 eV.", "The remaining notes are on the crystal's structure and ground state.", "The crystal's relaxation moved far from the starting structure.", "Its volume ends 6% smaller than in the measured structure from which it began. The calculation leaves out thermal and zero-point expansion."], "on_the_method": {"known_error": "We have no test on bands as narrow as its electrons' and holes', whose masses depend strongly on the functional, and whose real carriers often hop as small polarons."}}, "run_times": {"this_property": ["r²SCAN+rVV10 single point with band energies, 5 runs (80 atoms, 12 k-points): from 26 s (bands at 42 k-points) to 2.4 min (bands at 320 k-points) on 16 vCPUs, summing to 6.7 min.", "BoltzTraP2, band interpolation and Boltzmann transport (80 atoms, 6 bands, 353 irreducible k-points): 4 s on 4 vCPUs (AMD EPYC).", "Together these used 1.8 vCPU-hours."]}}